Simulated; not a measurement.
{"formula": "La2Pd3Zn4In", "space_group": "P-4m2", "property": "plasma frequency and Fermi velocity", "method": {"name": "r²SCAN", "program": "The DFT code and BoltzTraP2 26.3.1", "known_error": "In our tests on 28 metals, its plasma frequencies missed the measured ones by 13% in the median and were mostly too high, most of all in the magnets Fe and FeSn, at 1.7 and 2.6 times the measured."}, "notes": ["BoltzTraP2 interpolated the bands from 654 irreducible k-points. The sums over the Fermi surface are at 300 K, without spin–orbit coupling. The plasma frequency is Drude's, unscreened. All electrons are taken to have one mean free path λ, which isn't calculated. Correlations that make electrons heavier are left out."], "values": {"plasma_frequency_eV": 4.4, "rms_fermi_velocity_1e5_m_per_s": 5.01, "resistivity_times_mean_free_path_1e-16_ohm_m2": 14.0, "lowest_plasma_frequency_eV": 3.09, "highest_plasma_frequency_eV": 4.92, "resistivity_times_mean_free_path_along_best_axis_1e-16_ohm_m2": 11.3, "resistivity_times_mean_free_path_along_worst_axis_1e-16_ohm_m2": 26.9}, "structure": {"cell": {"a": 4.208, "c": 11.334}, "sites": [["La", "2g", 0, 0.5, 0.2602], ["Pd", "1a", 0, 0, 0], ["Pd", "2g", 0, 0.5, 0.6307], ["Zn", "1c", 0.5, 0.5, 0.5], ["Zn", "1d", 0, 0, 0.5], ["Zn", "2g", 0, 0.5, 0.8559], ["In", "1b", 0.5, 0.5, 0]], "relaxed_in": "r²SCAN", "starting_structure": "a calculated one from the Alexandria database"}, "ground_state": {"method": "r²SCAN", "program": "dft", "energy_above_hull_meV_per_atom": 56, "magnetic_order": "none"}, "notes_on_the_results": {"notes": ["The plasma frequency is 4.92 eV in the ab plane and 3.09 along c, with a root mean square of 4.40. On their own k-mesh, these sums have 0.59 states per eV and atom at the Fermi level.", "The resistivity times λ is 11.3 × 10⁻¹⁶ Ω m² in the ab plane and 26.9 along c, with a harmonic mean of 14.0."]}, "run_times": {"this_property": ["r²SCAN single point with band energies (10 atoms, 256 k-points, bands at 50 k-points): 34 s on 4 vCPUs (AMD EPYC).", "r²SCAN single point with band energies, 6 runs (10 atoms, 256 k-points): from 10 s (bands at 105 k-points) to 46 s (bands at 320 k-points) on 16 vCPUs (AMD EPYC), summing to 2.7 min.", "BoltzTraP2, band interpolation and Boltzmann transport, 4 runs (10 atoms, 9 bands): from 4 s (50 irreducible k-points) to 7 s (654 irreducible k-points) on 4 vCPUs (AMD EPYC), summing to 21 s.", "Together these used 47 vCPU-minutes."]}}